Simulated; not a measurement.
{"formula": "AgFeCl5", "space_group": "C2/c", "property": "refractive index and optical absorption", "method": {"name": "r²SCAN+U+rVV10 by independent particles, moved to HSE06's gap, without excitons, local fields, phonons or spin–orbit coupling", "program": "dft", "known_error": "Our tests don't cover a spectrum that fails its checks."}, "notes": ["HSE06 can hold up moments and open a false gap in a compound that is really a metal, as many with one d electron or a mixed valence are.", "The remaining notes are on the crystal's structure and ground state.", "In our tests on five chlorides and bromides, the gap in r²SCAN with a U was up to 1.5 eV too narrow.", "r²SCAN+U+rVV10 can choose the wrong magnetic order, or give one to a crystal that really has none."], "caution": "Some of these results are doubtful; see the notes after them.", "values": {"refractive_index_at_589_nm": null, "onset_of_direct_absorption_at_1_per_μm_eV": null}, "structure": {"cell": {"a": 9.305, "b": 9.638, "c": 9.409, "beta": 119.38}, "sites": [["Ag", "4a", 0, 0, 0], ["Fe", "4e", 0, 0.4175, 0.25], ["Cl", "4e", 0, 0.9345, 0.25], ["Cl", "8f", 0.0317, 0.2956, 0.458], ["Cl", "8f", 0.2082, 0.4284, 0.8437]], "relaxed_in": "r²SCAN+U+rVV10 (U = 2.5 eV on Fe)", "starting_structure": "a calculated one from the Alexandria database"}, "ground_state": {"method": "r²SCAN+U+rVV10", "program": "dft", "energy_above_hull_meV_per_atom": 66, "magnetic_order": "antiferromagnetic"}, "notes_on_the_results": {"notes": ["The unshifted direct gap is under 0.15 eV. The dipoles grow as one over that gap, and a shift doesn't shrink them, so the absorption near the edge can be far too high. So none of the figures in these notes is given as a value.", "Optical spectrum by independent particles, in the DFT code with r²SCAN+U+rVV10, without excitons, local fields, phonons or spin–orbit coupling. Every transition is moved up by 0.85 eV, which makes the least direct gap 0.99 eV, as in HSE06. That is also its band gap.", "The transition across r²SCAN+U+rVV10's least direct gap is forbidden or nearly so: its Kane energy 2|p|²/m is under 0.01 eV. The first one at that point whose mean Kane energy is 1 eV or more lies 0.36 eV higher.", "Averaged over polarisations, absorption reaches 1 per μm (10⁴ cm⁻¹) at 1.02 eV, which is 0.03 eV above the band gap of 0.99 eV, and 10 per μm at 1.32 eV. At 589 nm (2.10 eV) it is 18 per μm.", "Some polarisation reaches 1 per μm at 1.00 eV, and at 1.57 eV all of them do, a spread of 0.57 eV. The first polarisation lies at 20° from c and the last at 9° from b, 70° apart. In between, the strongest absorption falls back to 0.89 per μm, at 1.24 eV.", "Up to 8 eV, the mean ε₂, smoothed by 0.1 eV, has peaks of 18 at 1.4 eV, 3.4 at 2.2 eV, 3.6 at 3.7 eV and 1.2 at 7.1 eV.", "With the ions held, the mean permittivity is 7.25 in the static limit, for a long-wave index of 2.69 and a birefringence of 1.642. At 589 nm the mean refractive index is 1.96 (1.64 at 10° from c, 2.02 nearly perpendicular to the ac plane and 2.39 at 40° from a), with a birefringence of 0.758. That photon's energy lies above the direct gap, so the index there is the real part of a complex one, and can change fast with the wavelength. The mean index doesn't rise from 656 nm to 486, where it is 1.73 and 1.63, so it has no Abbe number.", "Sunlight (AM1.5G) offers 48.9 mA/cm² above the band gap of 0.99 eV, of which a film 500 nm thick on a mirror, with no reflection at its front, absorbs 42.9. With only the radiative loss of a perfect absorber with that gap, the film's efficiency would be 27.5%.", "The shift exceeds the gap that it corrects, so the strength of the absorption near the edge is uncertain. In a magnet one shift for all transitions is crude, and those within an ion's own shell, which colour many such crystals, are missing.", "The remaining notes are on the crystal's structure and ground state.", "The crystal's relaxation moved far from the starting structure."]}, "run_times": {"this_property": ["HSE06 single point with band energies, 3 runs (28 atoms, 12 k-points, spin-polarised): from 84 s to 2.2 min (both of those: bands at 9 k-points) on 32 vCPUs (Intel Xeon), summing to 5.1 min.", "PBEsol+U single point, 2 runs (28 atoms, 6 k-points, spin-polarised): 22 to 44 s each on 4 vCPUs (Intel Xeon).", "PBEsol+U search for the lowest filling of the orbitals (28 atoms, 6 k-points, spin-polarised, light settings): 52 s on 4 vCPUs (Intel Xeon).", "r²SCAN+U+rVV10 single point with independent-particle optics (28 atoms, 144 k-points, 72-point k-mesh for the optics, 292 bands, k·p interpolation between the k-points, spin-polarised): 10 min on 16 vCPUs (Intel Xeon).", "r²SCAN+U+rVV10 single point with independent-particle optics (28 atoms, 144 k-points, 1 k-point for the optics, 56 empty bands, spin-polarised): 2.8 min on 16 vCPUs (AMD EPYC).", "Together these used 6.3 vCPU-hours."]}}